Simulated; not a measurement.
{"material": "5 layers of MoS₂, stacked as AbA BcB CaC BcB CaC", "series": ["5 layers of MoS₂: the stacking changes"], "method": "Plane-wave PAW DFT in VASP, with static nuclei and a dipole correction, for a free-standing stack. It's relaxed in r²SCAN+rVV10 at 380 eV and 12×12 k-points, and again in each of rev-vdW-DF2, optB86b-vdW and LDA, on that method's own lattice. The lattice is the lone layer's. HSE06-D3(BJ) gives single points on the r²SCAN+rVV10 structures, at 350 eV and 6×6 k-points. Levels are generalised Kohn–Sham ones, on the mesh and the lines of symmetry, or for HSE06 on its mesh and at the main method's edges and valleys. Spin–orbit coupling is left out unless it's named, and starts with spin were tried in r²SCAN+rVV10. Each layer's type of structure is assumed, and it may never have been made in that form. The stacking is chosen, and keeps its threefold symmetry. It needn't be the lowest. The FFT grids are set by hand, so that compared runs share them, and VASP warns wherever one is under its accurate size.", "definitions": "A stacking's letters are its planes' sites from the bottom, with capitals for the anions and a space between layers. Two layers are parallel if the sites run the same way from the first plane of each to its second. The binding energy is against the layers alone on the same lattice, per area of one interface, and a spacing is between the facing planes of atoms. The potential's step is the electrostatic potential in the vacuum above less that below, and so is positive where the dipole points up. An electron's vacuum level is that much higher below than above. The polarisation is the dipole per area, which is ε₀ times the step. The moved electrons are those that cross the middle of a gap as the layers are put together.", "known_errors": ["Against measurements, r²SCAN+rVV10's mean absolute error, as a share of their mean, is 16% for the steps of BN's and four dichalcogenides' parallel stacks of 2 to 6 layers (chiefly Wang et al., arXiv:2108.07659, and Cao et al., arXiv:2407.20303; 14 values, mostly too low; 18% in changes between like cases, with 13 of 16 the right way; mark met); 0.3% for hexagonal layers' lattice constants, against their bulk crystals' (11 values, mostly too high; 2.2% in changes between like cases, with 53 of 53 the right way; mark met); 1.6% for the distances between layers' middles, against their bulk crystals' (13 values, mostly too high; 3.4% in changes between like cases, with 67 of 67 the right way; mark met). The marks are our own, and were set beforehand.", "r²SCAN+rVV10's steps are 10% off measured ones in bilayers and 20% in thicker stacks, for BN and dichalcogenides. It puts MoS₂'s above those of WS₂, MoSe₂ and WSe₂, where the one study of all four puts it lowest.", "The LDA has no long-range dispersion. Its binding energies in an early sample of bilayers differ from r²SCAN+rVV10's by 34% (144 cases, mostly below, and 50% at worst).", "Band edges and gaps weren't checked against measurements. These methods' gaps, HSE06's included, are usually under a free layer's quasiparticle gap."], "layers": [{"layer": "MoS₂", "structure": "trigonal prismatic (H)", "r²SCAN+rVV10": {"own_lattice_constant_A": 3.171, "strain_percent": 0.0, "size_of_its_own_step_V": 0.0}}], "each_layer_against_the_one_below": ["parallel", "parallel", "parallel", "parallel"], "lattice_constant_A": {"r²SCAN+rVV10": 3.171, "rev-vdW-DF2": 3.163, "optB86b-vdW": 3.161, "LDA": 3.12}, "binding_energy_meV_per_A2": {"r²SCAN+rVV10": 22.13, "LDA": 12.59}, "spacings_from_the_bottom_A": {"r²SCAN+rVV10": [3.101, 3.093, 3.093, 3.103], "rev-vdW-DF2": [3.019, 3.017, 3.018, 3.02], "optB86b-vdW": [3.033, 3.032, 3.033, 3.035], "LDA": [2.889, 2.898, 2.9, 2.891]}, "potential's_step_mV": {"r²SCAN+rVV10": -110.8, "rev-vdW-DF2": -126.0, "optB86b-vdW": -119.3, "LDA": -168.2, "HSE06-D3(BJ)": -101.2}, "methods_agree_on_its_sign": "yes", "polarisation_pC_per_m": {"r²SCAN+rVV10": -0.981, "rev-vdW-DF2": -1.116, "optB86b-vdW": -1.056, "LDA": -1.489, "HSE06-D3(BJ)": -0.896}, "rise_of_the_mean_potential_at_the_atoms_from_each_layer_to_the_next_mV": {"r²SCAN+rVV10": [-46.9, -54.9, 53.9, -61.6], "rev-vdW-DF2": [-52.9, -61.3, 60.0, -70.0], "rev-vdW-DF2 with spin–orbit coupling": [-52.8, -61.2, 59.9, -69.9], "optB86b-vdW": [-50.5, -58.1, 56.8, -65.8], "LDA": [-68.8, -80.4, 78.7, -95.0], "HSE06": [-43.3, -50.4, 49.6, -56.2]}, "electrons_moved_up_across_each_gap_1e12_per_cm2": {"r²SCAN+rVV10": [1.68, 1.78, -1.8, 1.81]}, "gap_eV": {"r²SCAN+rVV10": 1.051, "rev-vdW-DF2": 0.942, "rev-vdW-DF2 with spin–orbit coupling": 0.913, "optB86b-vdW": 0.972, "LDA": 0.802, "HSE06": 1.465}, "valence_and_conduction_edges_against_the_vacuum_above_eV": {"r²SCAN+rVV10": [-5.545, -4.494], "rev-vdW-DF2": [-5.559, -4.618], "rev-vdW-DF2 with spin–orbit coupling": [-5.556, -4.643], "optB86b-vdW": [-5.529, -4.557], "LDA": [-5.46, -4.659], "HSE06": [-5.78, -4.315]}, "their_places": {"r²SCAN+rVV10": ["Γ, with 3%, 22%, 42%, 27% and 6% on the layers from the bottom", "K, with 100%, 0%, 0%, 0% and 0% on the layers from the bottom"], "rev-vdW-DF2 with spin–orbit coupling": ["Γ, with 3%, 21%, 42%, 27% and 6% on the layers from the bottom", "0.56 of the way from Γ to K, with 20%, 30%, 23%, 21% and 6% on the layers from the bottom"], "HSE06": ["Γ, with 4%, 22%, 41%, 27% and 6% on the layers from the bottom", "K, with 100%, 0%, 0%, 0% and 0% on the layers from the bottom"]}, "r²SCAN+rVV10_structure": {"cell_A": [[2.7463, -1.5856, 0.0], [2.7463, 1.5856, 0.0], [0.0, 0.0, 43.0]], "fractional_positions": {"S": "0.0000 0.0000 0.1747; 0.0000 0.0000 0.2472; 0.3333 0.3333 0.3193; 0.3333 0.3333 0.3918; 0.6667 0.6667 0.4637; 0.6667 0.6667 0.5362; 0.3333 0.3333 0.6082; 0.3333 0.3333 0.6807; 0.6667 0.6667 0.7528; 0.6667 0.6667 0.8253", "Mo": "0.3333 0.3333 0.2110; 0.6667 0.6667 0.3556; 0.0000 0.0000 0.5000; 0.6667 0.6667 0.6444; 0.0000 0.0000 0.7891"}}, "run_times": ["r²SCAN+rVV10 relaxation in VASP, 3 runs (3 atoms): 91 to 119 s each on 8 vCPUs (AMD EPYC).", "r²SCAN+rVV10 relaxation in VASP (15 atoms): 607 s on 16 vCPUs (Intel Xeon).", "r²SCAN+rVV10 single point and bands in VASP (15 atoms): 380 s on 32 vCPUs (AMD EPYC).", "rev-vdW-DF2 relaxation in VASP, 3 runs (3 to 15 atoms): 71 to 706 s each on 8 vCPUs (AMD EPYC).", "rev-vdW-DF2 single point and bands in VASP (15 atoms): 138 s on 16 vCPUs (AMD EPYC).", "rev-vdW-DF2 single point and bands with spin–orbit coupling in VASP (15 atoms): 1,083 s on 32 vCPUs (AMD EPYC).", "optB86b-vdW relaxation in VASP, 3 runs (3 to 15 atoms): 59 to 710 s each on 8 vCPUs (AMD EPYC).", "optB86b-vdW single point and bands in VASP (15 atoms): 256 s on 16 vCPUs (AMD EPYC).", "LDA relaxation in VASP, 3 runs (3 to 15 atoms): 29 to 570 s each on 8 vCPUs (AMD EPYC).", "LDA single point and bands in VASP (15 atoms): 159 s on 16 vCPUs (AMD EPYC).", "r²SCAN+rVV10 single points with spin in VASP (15 atoms): 1,165 s on 16 vCPUs (AMD EPYC).", "r²SCAN+rVV10 single points of the layers, together and alone, in VASP (15 atoms): 639 s on 16 vCPUs (AMD EPYC).", "HSE06-D3(BJ) single point in VASP (15 atoms): 1,592 s on 32 vCPUs (AMD EPYC)."]}